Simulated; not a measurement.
{"formula": "Au3In2Sn", "space_group": "P2_1/m", "property": "Mössbauer parameters", "of": {"nucleus": "197Au"}, "method": {"name": "r²SCAN", "program": "dft", "known_error": "Those of linear gold(I) were 11 to 38% too small, and those of square-planar gold(III) up to 1.9 mm/s off, most of all where the measured one is near zero."}, "notes": ["Spin–orbit coupling is left out, which can move the gradients at and beside Au, In and Sn. In our tests it moved some heavy elements' by next to nothing, and Bi's in Bi₂Se₃ by over half.", "The line was fitted to shifts from −1.47 to +2.45 mm/s, so one outside that range may be further off."], "caution": "Some of these results are doubtful; see the notes after them.", "values": {"sites": {"Au1": {"isomer_shift_mm_per_s": null, "quadrupole_splitting_mm_per_s": 0.98, "Vzz_1e21_V_per_m2": 9.04, "asymmetry": 0.4, "Vzz_axis": "at 71° to its shortest bond (to In)"}, "Au2": {"isomer_shift_mm_per_s": null, "quadrupole_splitting_mm_per_s": 0.77, "Vzz_1e21_V_per_m2": 6.91, "asymmetry": 0.54, "Vzz_axis": "at 40° to its shortest bond (to In)"}, "Au3": {"isomer_shift_mm_per_s": null, "quadrupole_splitting_mm_per_s": 0.72, "Vzz_1e21_V_per_m2": 6.74, "asymmetry": 0.29, "Vzz_axis": "at 64° to its shortest bond (to In)"}}}, "structure": {"cell": {"a": 6.879, "b": 4.333, "c": 9.302, "beta": 101.07}, "sites": [["Au", "2e", 0.1465, 0.25, 0.1639], ["Au", "2e", 0.2484, 0.25, 0.5002], ["Au", "2e", 0.3471, 0.25, 0.831], ["In", "2e", 0.5496, 0.25, 0.334], ["In", "2e", 0.7434, 0.25, -0.002], ["Sn", "2e", 0.947, 0.25, 0.6668]], "relaxed_in": "r²SCAN", "starting_structure": "a calculated one from the Alexandria database"}, "ground_state": {"method": "r²SCAN", "program": "dft", "energy_above_hull_meV_per_atom": 65, "magnetic_order": "none"}, "notes_on_the_results": {"notes": ["The parameters are for atoms at rest. Velocities are for the γ ray of 77.3 keV. The splitting has the sign of eQVzz, for the ground level's tabulated quadrupole moment Q of +547 mb (Stone, IAEA, INDC(NDS)-0833, 2021). A site's number counts its element's sites in the structure's order.", "At Au1 the isomer shift comes out as +4.32 mm/s.", "At Au1, a coarser mesh of k-points changes the quadrupole splitting by 0.07 mm/s.", "At Au2 the isomer shift comes out as +3.79 mm/s.", "At Au2, a coarser mesh of k-points changes the quadrupole splitting by 0.06 mm/s.", "At Au3 the isomer shift comes out as +4.33 mm/s.", "At Au3, a coarser mesh of k-points changes the quadrupole splitting by 0.11 mm/s.", "By Löwdin's projections in the DFT code, Au1's d orbitals hold 9.65 electrons, and dxy + dx²−y² − (dxz + dyz)/2 − dz² is −0.02, with z along the axis of Vzz; Au2's d orbitals hold 9.64 electrons, and dxy + dx²−y² − (dxz + dyz)/2 − dz² is −0.01, with z along the axis of Vzz; Au3's d orbitals hold 9.65 electrons, and dxy + dx²−y² − (dxz + dyz)/2 − dz² is −0.01, with z along the axis of Vzz. These counts move charge from anions to cations, so they compare only between sites with like neighbours, and to about 0.03 electron. A positive imbalance makes Vzz more positive, but uneven p orbitals, which aren't counted, often outweigh it.", "The isomer shift is against a source in Pt, from the density at the nucleus by a straight line that is fitted to the measured shifts of 12 sites. It misses those by nearly a fifth of their range, so the shift isn't given as a value."]}, "run_times": {"this_property": ["r²SCAN single point with electric field gradients (12 atoms, 700 k-points): 40 s on 16 vCPUs (Intel Xeon).", "r²SCAN single point with electric field gradients on a coarser k-mesh as a check (12 atoms, 320 k-points): 68 s on 4 vCPUs (Intel Xeon).", "r²SCAN single point (12 atoms, 320 k-points): 39 s on 16 vCPUs (Intel Xeon).", "Together these used 26 vCPU-minutes."]}}